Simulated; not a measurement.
{"formula": "Sc2PtAuGe2", "space_group": "P3m1", "property": "phonon-limited electrical resistivity", "method": {"name": "Harmonic phonons and their coupling to the electrons by linear response in PBEsol, with spin–orbit coupling, and then the Boltzmann equation, whose result our own script scales to the converged plasma energy", "program": "dft", "known_error": "In our tests on 16 heavy metals it gave 0.6 to 1.3 times the measured resistivities, and typically 0.85 times."}, "notes": ["The mesh of phonons stands for a supercell 13 Å wide. The electrons' smearing of 0.4 eV, with which the phonons were calculated, can hide a weak charge-density wave. For the sums over the Fermi surface, the phonons and their coupling were interpolated onto a much denser mesh.", "The resistivity that is given without an axis is the inverse of the conductivity's mean over directions, the mean free path is a mean too, and the plasma energy a root mean square.", "The wire is a square one along the best of three directions at right angles, whose walls scatter every electron diffusely. Wires in other directions may differ: in our two tests on cubic metals, they gave up to 7% more in NiAl, and about twice as much in ReO₃.", "In our tests on 19 superconductors, which were without spin–orbit coupling, λ in PBEsol missed the value inferred from experiment by a factor of 1.4 on average.", "It's in PBEsol since we don't run r²SCAN's linear response with spin–orbit coupling."], "caution": "Some of these results are doubtful; see the notes after them.", "structure": {"cell": {"a": 4.28, "c": 6.838}, "sites": [["Sc", "1a", 0, 0, 0], ["Sc", "1a", 0, 0, 0.4824], ["Pt", "1b", "1/3", "2/3", 0.189], ["Au", "1c", "2/3", "1/3", 0.6895], ["Ge", "1b", "1/3", "2/3", 0.7967], ["Ge", "1c", "2/3", "1/3", 0.2763]], "relaxed_in": "r²SCAN", "starting_structure": "a calculated one from the Open Quantum Materials Database"}, "values": {"resistivity_300K_microohm_cm": 27, "resistivity_by_axis_300K_microohm_cm": {"a": 24, "c": 41}, "resistivity_rise_300K_percent_per_K": 0.36, "resistivity_77K_microohm_cm": 4.7, "resistivity_of_8nm_wire_along_best_of_three_axes_300K_microohm_cm": 43, "current_weighted_mean_free_path_300K_nm": 8.9, "drude_lifetime_300K_fs": 14, "electronic_thermal_conductivity_by_wiedemann_franz_300K_W_per_m_K": 27, "plasma_energy_eV": 3.5, "plasma_energy_by_axis_eV": {"a": 3.8, "c": 2.9}, "root_mean_square_fermi_speed_1e6_m_per_s": 0.52, "states_of_both_spins_at_fermi_level_per_eV_per_atom": 0.31, "electron_phonon_coupling_lambda": 0.28, "transport_electron_phonon_coupling": 0.3, "phonon_energy_below_which_half_of_the_transport_coupling_lies_meV": 14, "phonon_energy_below_which_half_of_the_resistivity_at_77K_lies_meV": 9.5}, "ground_state": {"method": "r²SCAN", "program": "dft", "energy_above_hull_meV_per_atom": 2, "magnetic_order": "none"}, "notes_on_the_results": {"notes": ["The values aren't for the structure given, but for the one to which it relaxes again in PBEsol without spin–orbit coupling, where its volume is 2.3% smaller.", "In μΩ cm, the resistivity is 1207 times the transport coupling, λ_tr, over the square of the plasma energy in eV, times 0.96 for how fully 300 K excites the phonons, and times 0.99 for the rest: the current favours the states that scatter least, and the bands change within kT of the Fermi level. The rise with temperature and the value at 77 K are by Ziman's formula, which at 77 K lay 10 to 80% above the full Boltzmann equation in our tests.", "The mean free path isn't scaled to the converged plasma energy, and its convergence with the mesh for the Fermi surface wasn't checked. With an eighth of the points on the mesh for the Fermi surface, the resistivity comes out within 1%, and the wire's differs by under 1%. The full mesh's density of states is within 3% of the converged one. The phonons' own mesh wasn't refined. At q = (0.5, 0, 0) and q = (0.5, 0, 0.5) in the reciprocal axes of the cell that is given, where a distortion would double the primitive cell, the phonons are merely interpolated, so an instability there could be missed."]}, "run_times": {"this_property": ["PBEsol single point, 2 runs (6 atoms): 6 s (108 k-points) and 13 s (972 k-points) on 4 vCPUs (Intel Xeon).", "PBEsol relaxation (6 atoms, 450 k-points, 6 steps): 12 s on 4 vCPUs (Intel Xeon).", "PBEsol+SOC DFPT electron–phonon coupling with its ground state, Boltzmann resistivity and Eliashberg equations (6 atoms, 486 k-points, 18-point q-mesh, 9,216-point fine k- and q-mesh): 49 min on 60 vCPUs (Intel Xeon).", "Together these used 49 vCPU-hours."]}}